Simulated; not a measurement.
{"formula": "BaAgInSe3", "space_group": "P2_1/m", "property": "spin–orbit splittings at the band edges", "method": {"name": "r²SCAN with spin–orbit coupling", "program": "dft", "known_error": "In our tests on 11 semiconductors with no atom heavier than tellurium, r²SCAN's split-off energies were typically 5% under the measured ones (in Carrier and Wei, arXiv:cond-mat/0403409), while its gaps are usually too narrow, and its spin splittings have had only one test against measurement (Sakano et al., arXiv:1205.3005)."}, "notes": ["The bands, and so the gap, were made self-consistent with spin–orbit coupling, with no atom moved.", "The crystal has an inversion, which with time reversal keeps every level twofold, so no band's spins are split.", "The remaining notes are on the crystal's structure and ground state.", "r²SCAN+rVV10 puts Cu's and Ag's filled d levels too high, so such a compound's gap is typically 0.6 to 1.1 eV too narrow, and can close."], "values": {"r²SCAN_gap_without_the_coupling_eV": 0.94, "r²SCAN_gap_with_the_coupling_eV": 0.92, "valence_top_at": "Γ", "conduction_bottom_at": "Γ", "valence_spin_splitting_meV": 0, "valence_spin_splitting_coefficient_α_eV_Å": 0, "conduction_spin_splitting_meV": 0, "conduction_spin_splitting_coefficient_α_eV_Å": 0}, "structure": {"cell": {"a": 8.337, "b": 4.254, "c": 9.335, "beta": 105.49}, "sites": [["Ag", "2e", 0.0753, 0.25, 0.086], ["Ba", "2e", 0.2097, 0.25, 0.7594], ["In", "2e", 0.6761, 0.25, 0.6462], ["Se", "2e", 0.1059, 0.25, 0.3762], ["Se", "2e", 0.5517, 0.25, 0.3511], ["Se", "2e", 0.7353, 0.25, 0.951]], "relaxed_in": "r²SCAN+rVV10", "starting_structure": "a calculated one from the Open Quantum Materials Database"}, "ground_state": {"method": "r²SCAN+rVV10", "program": "dft", "energy_above_hull_meV_per_atom": 53, "magnetic_order": "none"}, "notes_on_the_results": {"notes": ["Without the coupling, neither edge is a threefold level that lies clear of the other bands, so no split-off energy is given."]}, "run_times": {"this_property": ["r²SCAN single point, 2 runs (12 atoms): 11 s (32 k-points) and 23 s (120 k-points) on 4 vCPUs (AMD EPYC).", "r²SCAN single point with band energies (12 atoms, 72 k-points, bands at 141 k-points): 16 s on 16 vCPUs (AMD EPYC).", "r²SCAN single point with band energies (12 atoms, 72 k-points, bands at 5 k-points): 25 s on 4 vCPUs (AMD EPYC).", "r²SCAN+SOC single point with band energies (12 atoms, 48 k-points, with a search for the band edges over many further k-points): 23 s on 16 vCPUs (AMD EPYC).", "Together these used 14 vCPU-minutes."]}}